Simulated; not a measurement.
{"subject": "Si with Pb on 0.781% of the Si sites (3.9×10²⁰ cm⁻³)", "series": ["Dopants on 0.781% of the Si sites of Si (3.9×10²⁰ cm⁻³)", "Pb in Si"], "host": {"name": "Si", "space_group": "Fd-3m", "conventional_vectors_ang": {"a": [5.444, 0.0, 0.0], "b": [0.0, 5.444, 0.0], "c": [0.0, 0.0, 5.444]}, "about": "Its lattice was relaxed beforehand in our DFT code, with r²SCAN.", "conduction_edge_at": "0.83 of the way from Γ to X", "valence_edge_at": "Γ"}, "cell": {"about": "One neutral dopant in a periodic cell with the undoped lattice, so the dopants form an ordered array, all of them substitutional, with no pairs, clusters or compensating defects. It doesn't show whether so much can be dissolved, or how much of it would be active in a real sample. In particular, one neutral dopant can't form a negative DX centre by taking another's electron.", "formula": "Si127Pb", "nearest_dopants_apart_ang": 15.4, "vectors_ang": [[0.0, 10.889, 10.889], [10.889, 0.0, 10.889], [10.889, 10.889, 0.0]]}, "structure": {"method": "r²SCAN in VASP 6.6.1 (our patched build), on a k-mesh of 3×3×3, through Γ, with our own optimiser. PBEsol first relaxed 6 starts with no symmetry in a cell of 64 atoms: the dopant on its site, with its neighbours moved out or in, with a bond broken in either of two ways, and shaken. r²SCAN then relaxed the lowest few there, each with the symmetry that it nearly had, and the best once more with no symmetry and a bond stretched. The lowest, and up to three others that might be lower at this concentration, were then relaxed in this cell. A form with less symmetry is taken only if it's lower by about 0.03 eV. In r²SCAN, a dopant whose valence differs from the replaced atom's began with a moment, and unless one is given lost it, or was lower without it. A hybrid's own relaxation, which wasn't run, might trap a carrier that this leaves free.", "site": "Si site, beside 4 Si", "point_group": "-43m", "keeps_the_site's_symmetry": true, "dopant's_move_ang": 0.0, "bonds_ang": ["Si 2.567", "Si 2.567", "Si 2.567", "Si 2.567"], "the_replaced_atom's_bonds_ang": ["Si 2.357", "Si 2.357", "Si 2.357", "Si 2.357"], "atoms_near_the_dopant_ang": ["Pb 0.000 0.000 0.000", "Si -1.482 1.482 1.482", "Si 1.482 -1.482 1.482", "Si -1.482 -1.482 -1.482", "Si 1.482 1.482 -1.482", "Si 2.754 2.754 -0.001", "Si -2.754 -2.754 -0.001", "Si 2.754 -0.001 2.754", "Si 0.001 -2.754 2.754", "Si -2.754 -0.001 -2.754", "Si 0.001 2.754 -2.754", "Si -0.001 2.754 2.754", "Si -2.754 0.001 2.754", "Si -2.754 2.754 0.001", "Si -0.001 -2.754 -2.754", "Si 2.754 0.001 -2.754", "Si 2.754 -2.754 0.001"]}, "lattice_strain": {"method": "r²SCAN in VASP 6.6.1 (our patched build): the doped cell's stress, less the undoped cell's and corrected for the plane waves' cutoff and the forces left on its atoms, over the host's stiffness. This is the strain that would free the cell, to first order, averaged over the dopant's orientations. It includes the free carriers' own effect. The bands below are at the undoped lattice, and the gap's further change is the undoped host's under this strain, in r²SCAN.", "known_error": "Against measured lattices, for 17 dopants in Si, Ge, diamond, GaAs, GaSb and two oxides, the median error in the strain over the dopants' density was 0.25 Å³, or 9%, with every sign right, which passed our check. In those oxides, Nb's in SrTiO₃ was 1% too large, and Sn's in In₂O₃ 37% too small. It has no layered host.", "mean_linear_strain_percent": 0.191, "linear_strain_over_the_dopants'_density_ang3": 4.92, "gap's_further_change_eV": 0.01}, "bands": {"method": "Each method is a self-consistent run in VASP 6.6.1 (our patched build) on the structure above, with a Gaussian smearing of 0.08 eV and no spin–orbit coupling. Our own script unfolds its orbitals by projecting them on the host's Bloch states. A doped cell's band edge is where most of the weight of the host's edge state has gone, so the dopant's own states may lie in the gap beyond it. Where the dopant splits degenerate states, an edge or valley is the mean of those that fold onto one k-point of the cell. Changes are from the same cell with no dopant, and an edge's own shift is against the mean potential at the cores of the host's atoms beyond the dopant's neighbours. A share on an atom is that of the weight within all the atoms' spheres. Carriers count as free where over half of their orbital (or 35%, if that gives a whole number of them) lies on the host's few states nearest the edge, or nearly all on its nearest dozen, and the edge itself holds some. Two filled orbitals that share one such state evenly count as one. The plane waves reach 330 eV, with the PAW files Pb_d_GW and Si_GW. HSE06 takes Pb_d for the dopant. The array folds host states near the conduction edge onto each other, and the dopant's self-consistent potential mixes them. The scattering potential is the root-mean-square matrix element between those that first become nearly level, about 0.04 eV from the edge and 0.58 Å⁻¹ apart, times the cell's volume. Where a second band is nearly level at the same wavevector, the mean includes the element with it too, which may be zero by symmetry. In the Born approximation the rate of scattering between them goes as its square. It isn't a mobility, and says nothing of scattering between other states. It's left out where the dopant mixes them strongly with further levels.", "known_error": "For 11 isovalent dopants in tetrahedral hosts and In₂O₃, HSE06's change of gap, with the lattice free, always had the measured sign, and a median error of 0.02 eV, or 18% (15 to 34% in the meta-GGAs). It missed our check on the differences between one host's dopants. In our tests on F in ZnO and Al in Si, a cutoff of 620 eV with finer grids moved the meta-GGAs' change of gap, Fermi level and mass by at most 1%. For Al in 54 atoms of Si, a finer k-mesh moved HSE06's by 3%, 1% and under 1%. The array's shape matters. For 147 dopants in two shapes of cell, scaled to one concentration, r²SCAN's change of gap differed by a median of 0.012 eV (28% of it), and for one in ten by over 0.04 eV, or more than its own size.", "HSE06, a screened hybrid": {"k_mesh": "2×2×2, through Γ", "spin": "It was run without spin.", "outcome": "It gives no free carriers.", "undoped_gap_eV": 1.143, "gap_change_eV": -0.046, "conduction_edge": {"shift_eV": -0.003, "weight_kept_percent": 99, "on_the_dopant_percent": 1.1}, "valence_edge": {"shift_eV": 0.043, "weight_kept_percent": 95, "on_the_dopant_percent": 3.6}, "gap_between_the_cell's_filled_and_empty_bands_at_the_k_points_run_eV": 1.097, "conduction_band_at_the_level_that_one_electron_for_each_dopant_would_reach": {"slope_over_the_undoped_band's": 1.0, "at_each_pair_of_k_points": [1.0, 1.0, 1.0, 1.0], "with_only_the_seven_nearest_put_down_to_the_array": 1.0, "with_the_array's_own_slowing": 0.99, "weight_kept_percent": 98, "on_the_dopant_percent": 1.1, "mostly_in_its_shell": "s", "on_the_replaced_atom_when_undoped_percent": 0.8}, "scattering_potential_for_electrons_eV_ang3": 25.0}, "r²SCAN, a meta-GGA": {"k_mesh": "5×5×5, through Γ", "spin": "It was run without spin.", "outcome": "It gives no free carriers.", "undoped_gap_eV": 0.779, "gap_change_eV": -0.041, "conduction_edge": {"shift_eV": -0.002, "weight_kept_percent": 98, "on_the_dopant_percent": 1.2}, "valence_edge": {"shift_eV": 0.039, "weight_kept_percent": 95, "on_the_dopant_percent": 3.4}, "gap_between_the_cell's_filled_and_empty_bands_at_the_k_points_run_eV": 0.738, "conduction_band_at_the_level_that_one_electron_for_each_dopant_would_reach": {"slope_over_the_undoped_band's": 1.0, "at_each_pair_of_k_points": [1.0, 1.0, 1.0, 1.0], "with_only_the_seven_nearest_put_down_to_the_array": 1.0, "with_the_array's_own_slowing": 0.99, "weight_kept_percent": 98, "on_the_dopant_percent": 1.2, "mostly_in_its_shell": "s", "on_the_replaced_atom_when_undoped_percent": 0.8}, "scattering_potential_for_electrons_eV_ang3": 28.0}, "TASK, a meta-GGA made for band gaps": {"k_mesh": "5×5×5, through Γ", "spin": "It was run without spin.", "outcome": "It gives no free carriers.", "undoped_gap_eV": 1.024, "gap_change_eV": -0.045, "conduction_edge": {"shift_eV": -0.005, "weight_kept_percent": 98, "on_the_dopant_percent": 1.3}, "valence_edge": {"shift_eV": 0.041, "weight_kept_percent": 96, "on_the_dopant_percent": 3.3}, "gap_between_the_cell's_filled_and_empty_bands_at_the_k_points_run_eV": 0.979, "conduction_band_at_the_level_that_one_electron_for_each_dopant_would_reach": {"slope_over_the_undoped_band's": 1.0, "at_each_pair_of_k_points": [1.0, 1.0, 1.0, 1.0], "with_only_the_seven_nearest_put_down_to_the_array": 1.0, "with_the_array's_own_slowing": 0.98, "weight_kept_percent": 97, "on_the_dopant_percent": 1.3, "mostly_in_its_shell": "s", "on_the_replaced_atom_when_undoped_percent": 0.8}, "scattering_potential_for_electrons_eV_ang3": 37.0}, "LAK, a meta-GGA made for gaps and bonding": {"k_mesh": "5×5×5, through Γ", "spin": "It was run without spin.", "outcome": "It gives no free carriers.", "undoped_gap_eV": 1.136, "gap_change_eV": -0.052, "conduction_edge": {"shift_eV": -0.003, "weight_kept_percent": 98, "on_the_dopant_percent": 1.2}, "valence_edge": {"shift_eV": 0.049, "weight_kept_percent": 94, "on_the_dopant_percent": 4.0}, "gap_between_the_cell's_filled_and_empty_bands_at_the_k_points_run_eV": 1.083, "conduction_band_at_the_level_that_one_electron_for_each_dopant_would_reach": {"slope_over_the_undoped_band's": 1.0, "at_each_pair_of_k_points": [1.0, 1.0, 1.0, 1.0], "with_only_the_seven_nearest_put_down_to_the_array": 1.0, "with_the_array's_own_slowing": 0.99, "weight_kept_percent": 98, "on_the_dopant_percent": 1.2, "mostly_in_its_shell": "s", "on_the_replaced_atom_when_undoped_percent": 0.8}, "scattering_potential_for_electrons_eV_ang3": 30.0}, "agreement": "The methods agree on the number of free carriers. At the undoped lattice the gap narrows in HSE06, r²SCAN, TASK and LAK."}, "run_times": ["PBEsol relaxation of a doped cell in VASP, 6 runs (64 atoms): 231 to 424 s each on 8 vCPUs (AMD EPYC).", "r²SCAN relaxation of a doped cell in VASP (64 atoms): 259 s on 16 vCPUs (AMD EPYC).", "r²SCAN relaxation of a doped cell in VASP, 2 runs (64 to 128 atoms): 596 to 767 s each on 32 vCPUs (AMD EPYC).", "r²SCAN stress of the doped cell in VASP (128 atoms): 1,713 s on 32 vCPUs (Intel Xeon).", "r²SCAN stress of the undoped cell in VASP (128 atoms): 2,045 s on 32 vCPUs (AMD EPYC).", "r²SCAN bands of the doped cell in VASP (128 atoms): 2,514 s on 32 vCPUs (AMD EPYC).", "r²SCAN bands of the undoped cell in VASP (128 atoms): 1,838 s on 32 vCPUs (AMD EPYC).", "TASK bands of the doped cell in VASP (128 atoms): 1,782 s on 32 vCPUs (AMD EPYC).", "TASK bands of the undoped cell in VASP (128 atoms): 1,522 s on 32 vCPUs (AMD EPYC).", "LAK bands of the doped cell in VASP (128 atoms): 1,364 s on 32 vCPUs (AMD EPYC).", "LAK bands of the undoped cell in VASP (128 atoms): 1,537 s on 32 vCPUs (AMD EPYC).", "HSE06 bands of the doped cell in VASP (128 atoms): 16,054 s on 32 vCPUs (AMD EPYC).", "HSE06 bands of the undoped cell in VASP (128 atoms): 13,068 s on 32 vCPUs (AMD EPYC)."]}